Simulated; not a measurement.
{"formula": "Zr(HPO3)2", "space_group": "P-3", "property": "orbital make-up of the electronic states", "method": {"name": "r²SCAN+rVV10, with Löwdin's projections of the states", "program": "our DFT code", "known_error": "In our tests on 61 crystals, our DFT code and VASP agreed within 0.05 eV on a centre and 1 point on a share nine times in ten, but another choice of orbitals often changes a share by 10 to 60% of itself, and typically moves a centre by 0.1 eV, or by 0.3 for an early metal's d and 0.7 for a metal's p."}, "notes": ["Our DFT code projects the states on free atoms' orbitals, made orthogonal by Löwdin's method, and our own script averages over energy, so counts and shares are approximate.", "A shell's centre is the mean energy of the middle 80% of its filled states, over all its element's atoms, and its marks are the means around their 10% and 90% points. Its count includes its share of the bonds, so a formally empty shell has one too.", "What a shell has below the lowest energy that is counted, as in the 2s bands of N, O and F, is left out, so its count can be short.", "Energies are from the valence-band top, and states are counted down to −12 eV. A shell may have gaps between its marks, so its centre is a mean and needn't be a level. Weight in a distant band can pull a mark far out, and the centre too.", "The shares of the highest filled and the lowest empty state are means over any states that are degenerate with them. Those within 0.3 eV can differ, since a flatter band nearby can outweigh that state.", "The rest of the states lies in shells that aren't named, such as most elements' outer s, or in no orbital, as between the atoms. Most metals' empty p shells aren't projected on, so their neighbours' counts and shares take in part of that weight.", "The remaining notes are on the crystal's structure and ground state.", "The gap in r²SCAN+rVV10 is typically 20 to 30% too narrow, by our tests."], "values": {"filled_shells": {"Zr 4d": {"electrons_per_atom": 1.7, "centre_eV": -3.83, "lower_mark_eV": -7.3, "upper_mark_eV": -1.4}, "H 1s": {"electrons_per_atom": 1.0, "centre_eV": -3.64, "lower_mark_eV": -8.3, "upper_mark_eV": -0.9}, "P 3p": {"electrons_per_atom": 1.4, "centre_eV": -5.13, "lower_mark_eV": -6.7, "upper_mark_eV": -3.0}, "O 2p": {"electrons_per_atom": 5.0, "centre_eV": -2.61, "lower_mark_eV": -6.1, "upper_mark_eV": -0.6}}, "shares_within_0.3_eV_of_the_valence_band_top_percent": {"O 2p": 97, "H 1s": 1, "the rest": 1}, "shares_within_0.3_eV_of_the_conduction_band_bottom_percent": {"Zr 4d": 77, "P 3p": 7, "O 2p": 7, "H 1s": 1, "the rest": 7}, "shares_of_the_highest_filled_state_percent": {"O 2p": 98, "the rest": 1}, "shares_of_the_lowest_empty_state_percent": {"Zr 4d": 72, "P 3p": 11, "O 2p": 4, "H 1s": 3, "the rest": 11}}, "structure": {"cell": {"a": 5.433, "c": 5.295}, "sites": [["Zr", "1a", 0, 0, 0], ["H", "2d", "1/3", "2/3", 0.4294], ["P", "2d", "1/3", "2/3", 0.6927], ["O", "6g", 0.1452, 0.3597, 0.7771]], "relaxed_in": "r²SCAN+rVV10", "starting_structure": "a calculated one from the Materials Project"}, "ground_state": {"method": "r²SCAN+rVV10", "program": "our DFT code", "energy_above_hull_meV_per_atom": 0, "magnetic_order": "none"}, "run_times": {"this_property": ["Our DFT code, r²SCAN+rVV10 single point with density of states (11 atoms, 180 k-points, 1,584-point k-mesh for the density of states): 11 s on 16 vCPUs (AMD EPYC)."]}}